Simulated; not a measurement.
{"formula": "Mg2ZnN2", "space_group": "I4/mmm", "property": "point defect", "of": {"defect": "Li on Zn's site"}, "method": {"name": "DD-RSH-CAM supercell at one k-point, with the atoms held where r²SCAN left them after a search in PBEsol, and corrected for its size", "program": "VASP 6.6.1, with our DFT code for the band gap and the permittivities, and pydefect 0.10.1 for the correction", "known_error": "Four deep acceptors' levels were 0.4 to 1.2 eV deeper than measured."}, "notes": ["Charges from +3 to −1 were calculated, in a supercell of 65 atoms whose images lie 10.0 Å apart. There, at one mean-value k-point, away from Γ, VASP relaxed 13 defect structures with PBEsol, and then, with r²SCAN, the best at each charge that the defect held. A relaxation stops, often at its first step in the second functional, once it is predicted to gain under 4 meV more in the first or 8 meV in the second, and that gain is counted. One that runs out of steps may have up to 50 meV left. The size correction (after Kumagai and Oba) uses a static permittivity of 11.7 to 12.7 by axis.", "Only the nearest neighbours are listed, so longer bonds may be left out."], "caution": "Some of these results are doubtful; see the notes after them.", "values": {"host_band_gap_eV": 1.78, "stable_charges": null, "transition_levels": [{"charges": "+2/-1", "above_valence_band_eV": null, "below_conduction_band_eV": null}]}, "structure": {"cell": {"a": 3.128, "c": 12.132}, "sites": [["Mg", "4e", 0, 0, 0.3277], ["Zn", "2a", 0, 0, 0], ["N", "4e", 0, 0, 0.1504]], "relaxed_in": "r²SCAN", "starting_structure": "a calculated one, made by putting other elements into a structure from the Materials Project or the Crystallography Open Database and relaxing it with the learned potential PET-OMat"}, "ground_state": {"method": "r²SCAN", "program": "our DFT code", "energy_above_hull_meV_per_atom": 62, "magnetic_order": "none"}, "notes_on_the_results": {"notes": ["VASP then ran DD-RSH-CAM on three of the defect's structures and on the perfect cell, with the atoms held. Those are the states that were stable in r²SCAN or might become so, and the hybrid hasn't tested any other charge. The valence-band top is the perfect cell's highest level, moved by r²SCAN's step from its k-point to the true top, and the gap of 1.8 eV is DD-RSH-CAM's by our DFT code. DD-RSH-CAM's share of exact exchange falls from 100% at short range to 16% at long range, which is the inverse of the crystal's electronic permittivity, and is half way between at 0.4 Å.", "The study in r²SCAN has these doubts. The closed shell at a charge of +1 came out unstable beside a stable open one, from whose structure it wasn't started. So a lower form or spin of it may have been missed, and its energy and levels aren't settled. That charge may be the lowest in mid-gap, so the energy there isn't settled. The hybrid ran only on its structures, so a level beside a charge of +1 isn't settled here either.", "As the Fermi level rises through the gap, the defect's charge seems to go from +2 to −1. (+2/−1) isn't settled, and came out 0.71 eV above the valence-band top and 1.08 eV below the conduction-band bottom. It takes more than one electron at once (negative U), and there the charge +1 lies 0.06 eV higher and 0 lies 0.63 eV higher by a hydrogen-like estimate.", "Counting from the valence-band top, the study from r²SCAN's energies, in HSE06's gap of 1.3 eV, has (+2/−1) at 0.34 eV. That puts (+2/−1) 1.00 eV below HSE06's conduction-band bottom. Not all of that study's levels are settled.", "At a charge of −1, it has 2 N at 1.86 Å, where Zn had 2 N at 1.82 Å. At a charge of +2, with one unpaired electron and 79% of the atoms' spin on two N, it has 2 N at 1.89 Å, where Zn had 2 N at 1.82 Å, and lies 0.3 Å off the site, and one N atom has moved 1.7 Å off its site, and two N have formed a bond of 1.46 Å.", "At a charge of +2, DD-RSH-CAM leaves a force of 1.8 eV/Å, net of any in the perfect cell, on an atom, so that state might gain up to some tenths of an eV by relaxing.", "The remaining notes are on the crystal's structure and ground state.", "The crystal lies 62 meV per atom above another structure of this formula, one from our own calculations in space group I4/mmm too but with its atoms arranged differently.", "At its size, the gap in r²SCAN is typically 20 to 40% too narrow, by our tests, and can be under half the real one."]}, "run_times": {"this_property": ["Our DFT code, r²SCAN DFPT permittivity and Born charges with their ground state (5 atoms, 400 k-points, further k-points of its own for the field's response): 21 s on 4 vCPUs (AMD EPYC).", "Our DFT code, RPA@r²SCAN dielectric matrix at one q-point with its ground state (5 atoms, 9 k-points, 533 empty bands, 150 eV screening cutoff): 6 s on 4 vCPUs (Intel Xeon).", "Our DFT code, DD-RSH-CAM single point (5 atoms, 243 k-points): 16 s on 16 vCPUs (Intel Xeon).", "Our DFT code, DD-RSH-CAM's screened stand-in single point with band energies (5 atoms, 243 k-points, bands at 2 k-points): 18 s on 16 vCPUs (Intel Xeon).", "Our DFT code, r²SCAN single point (5 atoms, 144 k-points): 3 s on 4 vCPUs (Intel Xeon Platinum 8488C).", "Our DFT code, HSE06 single point with band energies (5 atoms, 243 k-points, bands at 2 k-points): 17 s on 16 vCPUs (Intel Xeon).", "Our DFT code, r²SCAN single point with band energies (5 atoms, 486 k-points, bands at 4 k-points): 3 s on 4 vCPUs (Intel Xeon 6975P-C).", "Our DFT code, r²SCAN DFPT Γ-point phonons, permittivity and Born charges with their ground state (5 atoms, 400 k-points, further k-points of its own for the field's response): 14 s on 16 vCPUs (AMD EPYC).", "pydefect, finite-size charge corrections, 17 runs: 1 to 4 s each on 4 vCPUs, summing to 41 s.", "Its runs, timed or not, include those on the perfect crystal, and the semilocal search for the defect's structures."]}}